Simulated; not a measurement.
{"formula": "RbSb", "space_group": "P2_12_12_1", "property": "relaxed structure and ground state", "method": {"name": "rev-vdW-DF2", "program": "VASP 6.6.1", "in_general": "The crystal is relaxed with density functional theory in VASP, a plane-wave PAW code, using rev-vdW-DF2, a nonlocal van der Waals functional, with spin. DFT starts from a learned potential's guess (PET-MAD or PET-OMat) where that lies near the starting structure, and from the starting structure too where the guess goes far. A few collinear magnetic orders are tried wherever a moment survives, and the relaxation keeps the starting symmetry unless such an order lowers it. All this is at 0 K, for perfectly ordered crystals, without zero-point energy, spin–orbit coupling or a Hubbard U. VASP gives the energies, forces and stresses, and our own optimiser moves the atoms and the cell, with the stress corrected for the finite cutoff."}, "values": {"volume_Å3_per_atom": 42.24, "density_g_per_cm3": 4.07, "formation_energy_eV_per_atom": -0.454, "band_gap_eV": 0.57, "least_direct_gap_eV": 0.57, "magnetic_order": "none"}, "structure": {"cell": {"a": 7.228, "b": 7.302, "c": 12.806}, "sites": [["Rb", "4a", 0.0922, 0.0999, 0.4185], ["Rb", "4a", 0.1736, 0.3414, 0.7868], ["Sb", "4a", 0.0908, 0.5519, 0.5344], ["Sb", "4a", 0.1748, 0.1679, 0.1224]], "relaxed_in": "rev-vdW-DF2", "starting_structure": "a measured one from the Crystallography Open Database", "before_relaxation": {"space_group": "P2_12_12_1", "cell": {"a": 7.197, "b": 7.315, "c": 12.815}, "sites": [["Rb", "4a", 0.0926, 0.1028, 0.4169], ["Rb", "4a", 0.1744, 0.3443, 0.7866], ["Sb", "4a", 0.0897, 0.5551, 0.5341], ["Sb", "4a", 0.174, 0.1701, 0.1194]]}}, "measured": ["Measured at an unlisted temperature: a = 7.197 Å, b = 7.315 Å and c = 12.815 Å (Zeitschrift für Naturforschung B 34, 1678, 1979; COD 7221396). The relaxed volume is 0.2% larger. In the measured cell, the relaxed fractional coordinates put every atom within 0.05 Å of its measured place."], "notes_on_the_results": {"notes": ["Relaxed RbSb: space group P2_12_12_1, 16 atoms in the primitive cell, 42.24 Å³ per atom, 4.07 g/cm³", "Neighbours: Rb1 has 6 Sb at 3.62 to 3.87 Å and 2 Rb at 4.01 and 4.03 Å [1 more Sb at 4.27 Å]. Rb2 has 8 Sb (5 at 3.63 to 3.80 and 3 at 4.30 to 4.48 Å) and 6 Rb (2 at 4.01 to 4.03 and 4 at 4.53 to 4.73 Å). Sb1 has 2 Sb at 2.89 and 2.90 Å (117° apart) and 6 Rb at 3.62 to 3.84 Å [1 more Rb at 4.27 Å]. Sb2 has 2 Sb at 2.89 and 2.90 Å (109° apart) and 9 Rb at 3.67 to 4.60 Å.", "Formation energy: −0.454 eV per atom, from bcc Rb (space group Im-3m) and rhombohedral Sb (space group R-3m).", "Magnetism: no moments survive from a start with parallel spins.", "Band gap (rev-vdW-DF2): 0.57 eV, direct, at Γ."]}, "run_times": {"this_calculation": ["VASP, rev-vdW-DF2 single point (16 atoms, 8 k-points, spin-polarised, light settings): 32 min on 32 vCPUs (Intel Xeon).", "The learned potential PET-OMat, finite-difference Hessian to precondition DFT's relaxation, 2 runs (16 atoms): 8 to 13 s each on 4 vCPUs.", "VASP, rev-vdW-DF2 relaxation, 2 runs (16 atoms): 8.5 min (36 k-points, 3 steps) and 12 min (18 k-points, 6 steps) on 32 vCPUs (AMD EPYC).", "VASP, rev-vdW-DF2 single point with band energies (16 atoms, 36 k-points, bands at 76 k-points): 21 min on 32 vCPUs (AMD EPYC).", "Together these used 39 vCPU-hours."]}}